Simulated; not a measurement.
{"formula": "HfFeRh4Zn2", "space_group": "P4/mmm", "property": "optical response and colour of a metal", "method": {"name": "r²SCAN", "program": "dft", "known_error": "In our tests on 21 metals, its reflectance near 633 nm missed the measured one by 4 percentage points in the median, but by 19 to 28 in copper, TiN and AuAl₂, and in an earlier test by 38 in VN."}, "notes": ["The spectrum is that of independent particles, without local fields or spin–orbit coupling. The free electrons' damping isn't calculated, but taken as 0.1 eV. The transitions between bands are smeared by 0.1 eV, and their lifetimes, which would smooth peaks and dips, are left out.", "A reflectance is a flat surface's at normal incidence, and the colour is that of its mirror reflection in daylight. They and ε are means over polarisations. The film is free-standing and has that mean ε, and the sunlight is AM1.5G. The sphere is far smaller than the wavelength, and a value for a range is a mean over photon energy.", "These are the figures of the magnetic order that is given, and can change much with that order. The plasma energy and colour can be far off if the moments are false.", "The lowest plasmon is taken as the first energy at which ε₁ rises through zero with an ε₂ under 2, or under 5 if that zero is sharp. The strongest peak of energy loss can lie far higher. Over 8 eV ε₁ often grazes zero, so the plasmon can be many eV wide, and another zero could have counted. Its energy hasn't been tested against measurement.", "The remaining notes are on the crystal's structure and ground state.", "r²SCAN can give a metal moments that are too large, or that the real one lacks, and can choose the wrong order."], "structure": {"cell": {"a": 4.301, "c": 6.125}, "sites": [["Hf", "1a", 0, 0, 0], ["Fe", "1d", 0.5, 0.5, 0.5], ["Rh", "4i", 0, 0.5, 0.2616], ["Zn", "1b", 0, 0, 0.5], ["Zn", "1c", 0.5, 0.5, 0]], "relaxed_in": "r²SCAN", "starting_structure": "a calculated one from the Open Quantum Materials Database"}, "values": {"unscreened_plasma_energy_of_free_electrons_eV": 3.38, "least_unscreened_plasma_energy_over_polarisations_eV": 2.87, "polarisation_of_plasmon_and_onset": "across c", "lowest_plasmon_eV": 14.05, "interband_onset_eV": null, "reflectance_percent": {"450 nm": 55, "550 nm": 52, "633 nm": 54, "650 nm": 54}, "permittivity_at_633_nm": {"ε1": 6.5, "ε2": 25}, "interband_ε2": {"0.5 eV": 22, "0.75 eV": 37, "1 eV": 33, "1.25 eV": 33, "1.5 eV": 29, "2 eV": 25, "3 eV": 20, "5 eV": 8.9}, "colour_CIELAB": {"L*": 78, "a*": 2, "b*": -2, "C*": 3}, "sunlight_absorbed_by_an_opaque_piece_percent": 44, "daylight_through_a_10_nm_film_percent": 19, "width_of_hyperbolic_range_eV": 0.0, "absorption_of_a_small_sphere_in_water_um2_per_um3": {"400 to 700 nm": 11, "700 to 1350 nm": 4.0}, "mean_interband_ε2_from_800_to_2500_nm": 32}, "ground_state": {"method": "r²SCAN", "program": "dft", "energy_above_hull_meV_per_atom": 0, "magnetic_order": "ferromagnetic"}, "notes_on_the_results": {"notes": ["The free electrons' plasma energy is 3.38 eV (3.6 across c and 2.9 along c). The plasmon is given for light polarised across c, where the crystal conducts best. That polarisation's ε₁ first rises through zero at 0.51 eV, but with an ε₂ of 31 that is too damped to count as a plasmon. The lowest zero that is sharp, or has little loss, is the plasmon at 14.05 eV.", "Up to 8 eV, the mean ε₂ of the transitions between bands has a local peak of 36 at 0.8 eV. For light polarised across c, the ε₂ of the transitions between bands is already over 1 at 0.3 eV, the lowest energy that is looked at, so no onset is given. A clear window, in which it stays under 1 just above the plasmon, is looked for only where the plasmon lies under 5 eV.", "The absorption of a small sphere of it in water has no strong, clear peak between 0.5 and 5 eV, but rises to 60 μm² per μm³ by 5 eV. The sphere's plasmon needs ε₁ near −3.5 and a small ε₂.", "From 2.78 eV to 3.05 eV, ε₁ is negative for one polarisation and positive for another, and that is the widest of several such stretches. But to count as hyperbolic it has to be larger in size than ε₂ in both, and no such range is 0.05 eV wide. Within that stretch it comes nearest at 2.96 eV, where ε is 0.43 + 19i across c and −2.4 + 23i along c."]}, "run_times": {"this_property": ["r²SCAN single point with independent-particle optics (8 atoms, 768 k-points, 66 empty bands, k·p interpolation between the k-points, spin-polarised): 40 min on 4 vCPUs (AMD EPYC)."]}}